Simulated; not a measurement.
{"formula": "MgSeO4", "space_group": "Cmcm", "property": "point defect", "of": {"defect": "C on O's site", "site": ["O", "8g", 0.2472, 0.4717, 0.25]}, "method": {"name": "r²SCAN supercell at one k-point, searched from several starting structures in PBEsol, relaxed in VASP, given its energies by single points in our DFT code, corrected for its size, and set against HSE06's band edges", "program": "VASP 6.6.1 for the supercells' structures, with our DFT code for their energies, our DFT code for the band edges and the permittivity, and pydefect 0.10.1 for the correction", "known_error": "Twenty-four acceptors' levels were 0.26 eV from measured ones on average, and mostly too deep; formation energies were 0.5 eV off for Schottky and Frenkel pairs, nearly all in halides, and a like calculation of neutral oxygen vacancies was 0.8 eV off. All those tests but the oxygen vacancies' had VASP's energies for the supercells, and not our DFT code's. The cells weren't relaxed again in our DFT code, which would usually change the energies only slightly. A capture's relaxation and emission peak are more sensitive to that."}, "notes": ["The remaining notes are on the crystal's structure and ground state.", "The gap in r²SCAN is typically 20 to 30% too narrow, by our tests."], "caution": "Some of these results are doubtful; see the notes after them.", "structure": {"cell": {"a": 5.441, "b": 8.197, "c": 6.504}, "sites": [["Mg", "4a", 0, 0, 0], ["Se", "4c", 0, 0.3517, 0.25], ["O", "8f", 0, 0.2444, 0.0406], ["O", "8g", 0.2472, 0.4717, 0.25]], "relaxed_in": "r²SCAN", "starting_structure": "a calculated one from the Materials Project"}, "values": {"host_band_gap_eV": 5.34, "stable_charges": [2, 1, 0], "transition_levels": [{"charges": "+2/+1", "above_valence_band_eV": 2.01, "below_conduction_band_eV": 3.33}, {"charges": "+1/0", "above_valence_band_eV": 5.08, "below_conduction_band_eV": 0.27}], "formation_energy_with_fermi_level_at_valence_band_top_eV": {"+2": null, "+1": 2.99, "0": 8.07, "-1": 14.2}, "formation_energy_with_fermi_level_in_mid_gap_eV": 5.66, "growth_for_these_energies": {"chemical_potentials_from_elements_at_0_K_eV": {"C": -3.57, "O": -0.45}, "in_equilibrium_with": ["solid MgSeO₃ (structure by analogy)", "solid MgCO₃ from the Materials Project", "solid MgSe₂O₅ from the Materials Project"]}, "unpaired_electrons": {"+2": null, "+1": 1, "0": 0}}, "ground_state": {"method": "r²SCAN", "program": "our DFT code", "energy_above_hull_meV_per_atom": 0, "magnetic_order": "none"}, "notes_on_the_results": {"notes": ["Charges from +2 to −2 were calculated, in a supercell of 96 atoms whose images lie 10.9 Å apart. There, at one mean-value k-point, away from Γ, VASP relaxed 19 defect structures with PBEsol, and then, with r²SCAN, the best at each charge that the defect held. A relaxation stops, often at its first step in the second functional, once it is predicted to gain under 4 meV more in the first or 8 meV in the second, and that gain is counted. One that runs out of steps may have up to 50 meV left. The size correction (after Kumagai and Oba) uses a static permittivity of 5.5 to 9.4 by axis. Of two sites it is on the one that is lowest at a charge of −2, by 0.22 eV in PBEsol. Its other charges were started only there, and on another site its levels may differ.", "Aligned by the mean electrostatic potential, HSE06's valence-band top lies 0.88 eV below r²SCAN's, and its conduction-band bottom 0.48 eV above r²SCAN's, whose gap is 3.99 eV with the supercell's settings. Unless it is said below, a deep level stays put while those edges move, so its depth changes by that edge's shift.", "The formation energies and levels are from single points in our DFT code with r²SCAN, at the same k-point, on the structures that VASP relaxed: the perfect cell's and the defect's at charges of +2, +1, 0, −1 and −2. The elements' energies are our DFT code's too, as the chemical potentials are. The structures, the spins, the orbitals that decide which states count and the relaxation that follows a capture are VASP's. So are r²SCAN's own gap and band edges above, and the energy by which the perfect crystal traps a carrier, which therefore compares only roughly with the energies here.", "At a charge of 0, it has 1 O at 1.20 Å and 1 Mg at 2.27 Å, where O had 1 Se at 1.67 Å and 2 Mg at 2.14 Å (of which 1 Mg is now 3.75 Å away and 1 Se is now 2.12 Å away), and lies 1.5 Å off the site, and one Se atom has moved 1.0 Å off its site. At a charge of +1, with one unpaired electron and 75% of the atoms' spin on one Se and one O, it has 2 O at 1.16 to 1.19 Å, where O had 1 Se at 1.67 Å and 2 Mg at 2.14 Å (of which 2 Mg are now 2.98 to 4.07 Å away and 1 Se is now 2.84 Å away), and lies 1.9 Å off the site, and one O atom has moved 1.7 Å towards the defect's site. At a charge of +2, it has 2 O at 1.15 to 1.19 Å, where O had 1 Se at 1.67 Å and 2 Mg at 2.14 Å (of which 2 Mg are now 2.99 to 4.09 Å away and 1 Se is now 2.85 Å away), and lies 1.9 Å off the site, and one O atom has moved 2.0 Å towards the defect's site.", "By these energies the crystal can't form from O₂ at 1000 K and 1 bar (−1.10 eV for O), so the growth that needs the least of that gas is taken, whether or not it is the best.", "With the Fermi level at the valence-band top, the formation energy is 19.80 eV at a charge of −2. By these runs that charge is never stable, and in a larger cell the defect may not keep it.", "At a charge of −1, where it isn't stable, the last carriers may be the band's own, which only so small a cell holds near the defect. The level (+1/0) lies inside r²SCAN's own conduction band, and would leave the gap if it moved with that edge to HSE06's. Only the nearest neighbours are listed, so longer bonds may be left out. HSE06 often makes so wide a gap too narrow, by a few tenths of an eV or, in the widest, by over 2 eV, so levels may lie further from one edge or both than is given, and one just inside the true gap may be missed. The edges' error also passes into the formation energies of charged states, and of those with a shallow or localised carrier.", "With two or more holes, this defect may have a lower structure than the search found, since the atoms around it can then bond or move in more ways than were tried. So the values that this is likeliest to change aren't given, and the others are for the structures that were found."]}, "run_times": {"this_property": ["Our DFT code, r²SCAN single point, 7 runs: from 7 s (12 atoms, 60 k-points) to 4.3 min (96 atoms, 1 k-point) on 4 vCPUs, summing to 14 min.", "Our DFT code, HSE06 single point with band energies (12 atoms, 45 k-points, bands at 2 k-points): 25 s on 16 vCPUs (AMD EPYC).", "Our DFT code, r²SCAN single point with band energies (12 atoms, 180 k-points, bands at 4 k-points): 11 s on 4 vCPUs (AMD EPYC).", "Our DFT code, r²SCAN DFPT Γ-point phonons, permittivity and Born charges with their ground state (12 atoms, 60 k-points, further k-points of its own for the field's response): 22 s on 16 vCPUs (AMD EPYC).", "pydefect, finite-size charge corrections, 20 runs: 2 to 3 s each on 4 vCPUs (AMD EPYC), summing to 55 s.", "Its runs, timed or not, include those on the perfect crystal, and any on an element, but not those behind its hull of competing phases."]}}